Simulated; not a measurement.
{"formula": "YNiAl", "space_group": "P-62m", "property": "phonon-limited electrical resistivity", "method": {"name": "Harmonic phonons and their coupling to the electrons by linear response in r²SCAN, without spin–orbit coupling, and then the Boltzmann equation, whose result our own script scales to the converged plasma energy", "program": "dft", "known_error": "In our tests it gave 0.35 to 1.6 times the measured resistivities of 37 compounds, and typically 0.85 times."}, "notes": ["The mesh of phonons stands for a supercell 11 Å wide. The electrons' smearing of 0.4 eV, with which the phonons were calculated, can hide a weak charge-density wave. For the sums over the Fermi surface, the phonons and their coupling were interpolated onto a much denser mesh.", "The resistivity that is given without an axis is the inverse of the conductivity's mean over directions, the mean free path is a mean too, and the plasma energy a root mean square.", "Spin fluctuations are left out, and if they are strong here they would add to the resistivity.", "In our tests on 20 superconductors, λ in r²SCAN was typically 1.5 times the value inferred from experiment.", "The remaining notes are on the crystal's structure and ground state.", "A real form can lie above another if it is made at high pressure or temperature. DFT can also misrank two forms, as r²SCAN puts rutile above anatase, and hcp Co above bcc."], "caution": "Some of these results are doubtful; see the notes after them.", "structure": {"cell": {"a": 7.017, "c": 3.811}, "sites": [["Y", "3f", 0.418, 0, 0], ["Ni", "1a", 0, 0, 0], ["Ni", "2d", "1/3", "2/3", 0.5], ["Al", "3g", 0.766, 0, 0.5]], "relaxed_in": "r²SCAN", "starting_structure": "a calculated one from the Materials Project"}, "values": {"resistivity_300K_microohm_cm": 39, "resistivity_by_axis_300K_microohm_cm": {"a": 58, "c": 24}, "resistivity_rise_300K_percent_per_K": 0.36, "resistivity_77K_microohm_cm": 6.4, "resistivity_of_8nm_wire_along_best_of_three_axes_300K_microohm_cm": 28, "current_weighted_mean_free_path_300K_nm": 3.5, "drude_lifetime_300K_fs": 7.5, "electronic_thermal_conductivity_by_wiedemann_franz_300K_W_per_m_K": 19, "plasma_energy_eV": 4.1, "plasma_energy_by_axis_eV": {"a": 3.4, "c": 5.2}, "root_mean_square_fermi_speed_1e6_m_per_s": 0.39, "states_of_both_spins_at_fermi_level_per_eV_per_atom": 0.78, "electron_phonon_coupling_lambda": 0.55, "transport_electron_phonon_coupling": 0.58, "phonon_energy_below_which_half_of_the_transport_coupling_lies_meV": 16, "phonon_energy_below_which_half_of_the_resistivity_at_77K_lies_meV": 13}, "ground_state": {"method": "r²SCAN", "program": "dft", "energy_above_hull_meV_per_atom": 8, "magnetic_order": "none"}, "notes_on_the_results": {"notes": ["In μΩ cm, the resistivity is 1207 times the transport coupling, λ_tr, over the square of the plasma energy in eV, times 0.96 for how fully 300 K excites the phonons, and times 0.97 for the rest: the current favours the states that scatter least, and the bands change within kT of the Fermi level. The rise with temperature and the value at 77 K are by Ziman's formula, which at 77 K lay 10 to 80% above the full Boltzmann equation in our tests.", "The wire is a square one along c, the best of three directions at right angles, whose walls scatter every electron diffusely. Wires in other directions may differ: in our two tests on cubic metals, they gave up to 7% more in NiAl, and about twice as much in ReO₃.", "The mean free path isn't scaled to the converged plasma energy, and its convergence with the mesh for the Fermi surface wasn't checked. With an eighth of the points on the mesh for the Fermi surface, the resistivity comes out within 1%, and the wire's differs by 1%. The full mesh's density of states is within 3% of the converged one. The phonons' own mesh wasn't refined. At q = (0, 0, 0.5) and q = (0.5, 0, 0.5) in the reciprocal axes of the cell that is given, where a distortion would double the primitive cell, the phonons are merely interpolated, so an instability there could be missed.", "The remaining notes are on the crystal's structure and ground state.", "The crystal lies 8 meV per atom above another structure of this formula, one built by analogy with a form of YNiGa, in space group Pnma."]}, "run_times": {"this_property": ["r²SCAN single point, 2 runs (9 atoms): 9 s (96 k-points) and 19 s (637 k-points) on 4 vCPUs (AMD EPYC).", "r²SCAN relaxation (9 atoms, 270 k-points, 8 steps): 29 s on 4 vCPUs (AMD EPYC).", "r²SCAN relaxation (9 atoms, 637 k-points, 5 steps): 10 s on 16 vCPUs (AMD EPYC).", "r²SCAN DFPT electron–phonon coupling with its ground state, Boltzmann resistivity and Eliashberg equations (9 atoms, 324 k-points, 12-point q-mesh, 6,144-point fine k- and q-mesh): 8.6 min on 60 vCPUs (Intel Xeon).", "Together these used 8.7 vCPU-hours."]}}